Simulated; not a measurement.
{"formula": "GeO2", "space_group": "P3_121", "property": "a dopant's or impurity's charge states, levels and formation energy", "of": {"defect": "interstitial Pd"}, "series": ["Guests between the atoms in GeO2 (P3_121)", "Pd between the atoms in different crystals"], "results": {"r²SCAN": {"method": {"name": "r²SCAN supercell at one k-point, searched from several starting structures in PBEsol, with more supplied afterwards, corrected for its size, and set against HSE06's band edges, with the energies of the states that are stable or nearly so from a larger supercell of 162 atoms", "program": "VASP 6.6.1 for the supercells and the alignment of the band edges, and our DFT code for the host's permittivities, gap in HSE06 and competing phases, with our own scripts for the search, the relaxations and the size correction", "known_error": "As it's run here, against 10 measured levels of interstitials (all in Si or Ge), this method was 0.08 eV off on average, or 7% of the gap (18% at worst), where guessing mid-gap is 27% off. Any that it didn't find in the gap (2) count as at its edge. That passed our mark. As it's run here, against 33 measured levels of 4d and 5d metals on a site (21 in Si or Ge), this method was 0.18 eV off on average, or 14% of the gap (35% at worst), and mostly too high, where guessing mid-gap is 26% off. Any that it didn't find in the gap (5) count as at its edge. That passed our mark. The tests of the method as it's run here weren't blind: the calculation, and our rules for which values count, were refined after results on those cases had been seen, though nothing was fitted to them. Formation energies were checked only for 8 interstitial 3d metals in Si, and were 0.43 eV (16%) from measured ones on average, and mostly too low.", "formation_energies": "They are VASP's, all lowered by 0.06 eV, which is our DFT code's difference from it on single points at a charge of +1, each with its own elements. That is because VASP's PAW files here are lighter. At a charge of −2 the shifted energy still lies about 0.29 eV below our DFT code's."}, "values": {"host_band_gap_in_HSE06_eV": 5.49, "stable_charges": [3, 2, 1, 0, -1, -2], "transition_levels": [{"charges": "+3/+2", "above_valence_band_eV": 0.6, "below_conduction_band_eV": 4.88}, {"charges": "+2/+1", "above_valence_band_eV": 2.21, "below_conduction_band_eV": 3.27}, {"charges": "+1/0", "above_valence_band_eV": 3.81, "below_conduction_band_eV": 1.67}, {"charges": "0/-1", "above_valence_band_eV": 5.04, "below_conduction_band_eV": 0.45}, {"charges": "-1/-2", "above_valence_band_eV": 5.24, "below_conduction_band_eV": 0.24}], "formation_energy_with_fermi_level_at_valence_band_top_eV": {"+4": -3.45, "+3": -3.82, "+2": -3.21, "+1": -1.0, "0": 2.81, "-1": 7.85, "-2": 13.09}, "formation_energy_with_fermi_level_in_mid_gap_eV": 1.74, "growth_for_these_energies": {"favours_the_defect": "most", "chemical_potentials_from_elements_at_0_K_eV": {"Pd": 0.0}, "in_equilibrium_with": ["elemental Pd"]}, "unpaired_electrons": {"+3": 1, "+2": 0, "+1": 1, "0": 0, "-1": 1, "-2": 0}, "capture_of_a_carrier": {"charge_before": 2, "captures": "electron", "zero_phonon_line_eV": 3.27, "relaxation_energy_eV": 1.27, "mean_phonon_energy_meV": 57, "huang_rhys_factor": 22.3, "classical_barrier_to_nonradiative_capture_eV": 0.79, "emission_peak_if_radiative_eV": 2.0, "emission_width_at_300_K_eV": 0.71}}, "bader_charges": {"method": "Bader's partition of r²SCAN's density in our DFT code, on VASP's structures and spins, in units of e. They are usually much smaller than formal charges.", "by_the_cell's_charge": {"+3": {"guest": 1.33, "nearest_neighbours": [{"element": "O", "count": 5, "mean_charge": -1.14, "in_the_perfect_crystal": -1.27}]}, "+2": {"guest": 0.97, "nearest_neighbours": [{"element": "O", "count": 4, "mean_charge": -1.17, "in_the_perfect_crystal": -1.27}]}, "+1": {"guest": 0.61, "nearest_neighbours": [{"element": "O", "count": 2, "mean_charge": -1.24, "in_the_perfect_crystal": -1.27}]}, "0": {"guest": 0.16, "nearest_neighbours": [{"element": "Ge", "count": 1, "mean_charge": 2.35, "in_the_perfect_crystal": 2.53}, {"element": "O", "count": 2, "mean_charge": -1.19, "in_the_perfect_crystal": -1.27}]}, "−1": {"guest": 0.27, "nearest_neighbours": [{"element": "Ge", "count": 1, "mean_charge": 1.75, "in_the_perfect_crystal": 2.53}, {"element": "O", "count": 2, "mean_charge": -1.26, "in_the_perfect_crystal": -1.27}]}, "−2": {"guest": -0.03, "nearest_neighbours": [{"element": "Ge", "count": 2, "mean_charge": 1.96, "in_the_perfect_crystal": 2.53}, {"element": "O", "count": 2, "mean_charge": -1.23, "in_the_perfect_crystal": -1.27}]}}}, "second_code": {"method": "Our DFT code repeated the stable states in r²SCAN as single points on VASP's structures and spins, with its own PAW files and its own energies of the elements. It then searched each for a lower electronic state, with the spin free and the atoms held. The structures, the band edges, any change in a larger supercell and any hydrogen-like estimate are taken from the first calculation, so those aren't checked.", "levels_above_valence_band": {"(+3/+2)": {"VASP_eV": 0.6, "dft_eV": 0.51, "difference_as_percent_of_the_gap": -1.7}, "(+2/+1)": {"VASP_eV": 2.21, "dft_eV": 2.16, "difference_as_percent_of_the_gap": -0.9}, "(+1/0)": {"VASP_eV": 3.81, "dft_eV": 3.92, "difference_as_percent_of_the_gap": 2.1}, "(0/−1)": {"VASP_eV": 5.04, "dft_eV": 5.08, "difference_as_percent_of_the_gap": 0.9}, "(−1/−2)": {"VASP_eV": 5.24, "dft_eV": 5.37, "difference_as_percent_of_the_gap": 2.4}}, "formation_energy_from_the_elements_in_mid_gap": {"VASP_eV": 1.8, "dft_eV": 1.74, "difference_as_percent": -3.4}, "search_by_charge": {"+3": "It found no state more than 0.05 eV lower.", "+2": "It found no state more than 0.05 eV lower.", "+1": "It found no state more than 0.05 eV lower.", "0": "It found no state more than 0.05 eV lower.", "−1": "It found no state more than 0.05 eV lower.", "−2": "It found no state more than 0.05 eV lower."}}, "g0w0": {"method": "Our DFT code ran G₀W₀ from r²SCAN, without spin–orbit coupling, on the host's own cell, with a k-mesh of 3×3×3, and on the defect's closed shells, with the supercell's 72 sites and one k-point. A closed shell's quasiparticle gives the level with the atoms held, and our own code corrects that for the cell's size, taking its charge as a point. VASP's energy of the relaxation that follows is added where an electron leaves, and subtracted where one arrives. A level that takes several electrons at once is the mean of its steps. These levels weren't converged in the cell's size or checked against measurements, and a d or f level can depend strongly on the functional from which G₀W₀ starts.", "host's_gap_eV": 6.73, "levels": {"(+3/+2)": {"r²SCAN's_level_as_percent_of_HSE06's_gap": 11, "G₀W₀'s_level_above_its_valence_band_eV": 0.61, "as_percent_of_its_gap": 9, "steps": [{"from_charge": 2, "to_charge": 3, "G₀W₀'s_level_with_the_atoms_held_eV": -0.17, "r²SCAN's_relaxation_energy_eV": 0.91, "change_in_a_larger_supercell_eV": -0.12}]}, "(+2/+1)": {"r²SCAN's_level_as_percent_of_HSE06's_gap": 40, "G₀W₀'s_level_above_its_valence_band_eV": 2.56, "as_percent_of_its_gap": 38, "steps": [{"from_charge": 2, "to_charge": 1, "G₀W₀'s_level_with_the_atoms_held_eV": 3.83, "r²SCAN's_relaxation_energy_eV": 1.27}]}, "(+1/0)": {"r²SCAN's_level_as_percent_of_HSE06's_gap": 69, "G₀W₀'s_level_above_its_valence_band_eV": 4.62, "as_percent_of_its_gap": 69, "steps": [{"from_charge": 0, "to_charge": 1, "G₀W₀'s_level_with_the_atoms_held_eV": 2.85, "r²SCAN's_relaxation_energy_eV": 1.74, "change_in_a_larger_supercell_eV": 0.03}]}, "(0/−1)": {"r²SCAN's_level_as_percent_of_HSE06's_gap": 92, "no_value_in_G₀W₀": "Some of the charge went to a band."}, "(−1/−2)": {"r²SCAN's_level_as_percent_of_HSE06's_gap": 96, "G₀W₀'s_level_above_its_valence_band_eV": 6.03, "as_percent_of_its_gap": 90, "steps": [{"from_charge": -2, "to_charge": -1, "G₀W₀'s_level_with_the_atoms_held_eV": 4.56, "r²SCAN's_relaxation_energy_eV": 1.69, "change_in_a_larger_supercell_eV": -0.22}]}}}}, "HSE06": {"method": {"name": "HSE06 supercell at one k-point, with the atoms relaxed from where r²SCAN left them after a search in PBEsol, and also from where the other hybrid did, and from the structures that were supplied afterwards, and corrected for its size, with r²SCAN's changes of energy in a larger supercell of 162 atoms", "program": "Our DFT code, after the semilocal runs in VASP 6.6.1, with our own scripts for the search, the relaxations and the size correction", "known_error": "As it's run here, against 9 measured levels of interstitials (all in Si or Ge), this method was 0.13 eV off on average, or 12% of the gap (28% at worst), where guessing mid-gap is 26% off. Any that it didn't find in the gap (2) count as at its edge. That missed our pass mark, since it lacked over a fifth of the levels. It gave no value for 1 more. As it's run here, against 33 measured levels of 4d and 5d metals on a site (21 in Si or Ge), this method was 0.12 eV off on average, or 10% of the gap (32% at worst), and mostly too high, where guessing mid-gap is 26% off. Any that it didn't find in the gap (6) count as at its edge. That passed our mark. The tests of the method as it's run here weren't blind: the calculation, and our rules for which values count, were refined after results on those cases had been seen, though nothing was fitted to them."}, "values": {"host_band_gap_eV": 5.59, "stable_charges": [3, 2, 1, 0, -1], "transition_levels": [{"charges": "+3/+2", "above_valence_band_eV": 0.23, "below_conduction_band_eV": 5.36}, {"charges": "+2/+1", "above_valence_band_eV": 2.0, "below_conduction_band_eV": 3.59}, {"charges": "+1/0", "above_valence_band_eV": 4.22, "below_conduction_band_eV": 1.36}, {"charges": "0/-1", "above_valence_band_eV": 5.04, "below_conduction_band_eV": 0.55}], "capture_of_a_carrier": {"charge_before": 2, "captures": "electron", "zero_phonon_line_eV": 3.59, "relaxation_energy_eV": 1.5, "mean_phonon_energy_meV": 63, "huang_rhys_factor": 23.9, "classical_barrier_to_nonradiative_capture_eV": 0.72, "emission_peak_if_radiative_eV": 2.08, "emission_width_at_300_K_eV": 0.79}}}, "DD-RSH-CAM": {"method": {"name": "DD-RSH-CAM supercell at one k-point, with the atoms relaxed from where r²SCAN left them after a search in PBEsol, and from the structures that were supplied afterwards, and corrected for its size, with r²SCAN's changes of energy in a larger supercell of 162 atoms", "program": "Our DFT code, after the semilocal runs in VASP 6.6.1, with our own scripts for the search, the relaxations and the size correction", "known_error": "As it's run here, against 9 measured levels of interstitials (all in Si or Ge), this method was 0.23 eV off on average, or 20% of the gap (54% at worst), and mostly too high, where guessing mid-gap is 26% off. Any that it didn't find in the gap (2) count as at its edge. That missed our pass mark, since it lacked over a fifth of the levels. It gave no value for 1 more. As it's run here, against 31 measured levels of 4d and 5d metals on a site (21 in Si or Ge), this method was 0.17 eV off on average, or 13% of the gap (32% at worst), and mostly too high, where guessing mid-gap is 25% off. Any that it didn't find in the gap (6) count as at its edge. That passed our mark. It gave no value for 2 more. The tests of the method as it's run here weren't blind: the calculation, and our rules for which values count, were refined after results on those cases had been seen, though nothing was fitted to them."}, "values": {"host_band_gap_eV": 8.38, "stable_charges": [4, 3, 2, 1, 0, -1, -2], "further_charges_may_be_stable": true, "transition_levels": [{"charges": "+4/+3", "above_valence_band_eV": 0.53, "below_conduction_band_eV": 7.85}, {"charges": "+3/+2", "above_valence_band_eV": 1.41, "below_conduction_band_eV": 6.96}, {"charges": "+2/+1", "above_valence_band_eV": 3.2, "below_conduction_band_eV": 5.18}, {"charges": "+1/0", "above_valence_band_eV": 6.59, "below_conduction_band_eV": 1.79}, {"charges": "0/-1", "above_valence_band_eV": 6.75, "below_conduction_band_eV": 1.63}, {"charges": "-1/-2", "above_valence_band_eV": 8.06, "below_conduction_band_eV": 0.32}], "capture_of_a_carrier": {"charge_before": 2, "captures": "electron", "zero_phonon_line_eV": 5.18, "relaxation_energy_eV": 1.65, "mean_phonon_energy_meV": 68, "huang_rhys_factor": 24.2, "classical_barrier_to_nonradiative_capture_eV": 1.88, "emission_peak_if_radiative_eV": 3.53, "emission_width_at_300_K_eV": 0.85}}}}, "agreement": "The functionals r²SCAN, HSE06 and DD-RSH-CAM agree that this defect can turn positive (a donor level) or negative (an acceptor level), but not on its charges: in r²SCAN it is stable at a charge of +3, +2, +1, 0, −1 and −2; in HSE06 at +3, +2, +1, 0 and −1; in DD-RSH-CAM at +4, +3, +2, +1, 0, −1 and −2. A level counts here however deep it is, and needn't dope the crystal. Further charges may be stable in DD-RSH-CAM. Of the levels that can be compared, (+3/+2) differs most: r²SCAN, HSE06 and DD-RSH-CAM put it 11%, 4% and 17% of the way up their gaps, and differ by 13% of the gap. These results aren't independent: they share the structures that were supplied, the hybrids otherwise start from r²SCAN's structures and spins, or from each other's, and try no other charge, and r²SCAN takes HSE06's band edges. At a charge of +4 their spins differ, with a net moment of 0 μB in r²SCAN, 0 μB in HSE06 and 2 μB in DD-RSH-CAM.", "formation_energy_from_the_elements_in_mid_gap": {"about": "The guest comes from its element at 0 K, and any atom that it replaces returns to its own, so no compound limits their chemical potentials. The Fermi level is in the middle of HSE06's gap, and each method has its own lowest charge there. The elements have r²SCAN's structures and magnetic orders in each method, but for weak moments and moves worth under 0.05 eV, and any change that r²SCAN found in a larger supercell is added in each. Unless it's noted otherwise, the r²SCAN and rev-vdW-DF2 values are VASP's, shifted by our DFT code's difference from it on single points in r²SCAN. The HSE06 value comes from the same code and supercells as its levels, with no dispersion forces. The rev-vdW-DF2 value comes from single points in VASP on r²SCAN's structures and spins, at each charge within 0.5 eV of the lowest in r²SCAN. HSE06's and rev-vdW-DF2's formation energies haven't been checked against measurements. HSE06's value rests on elemental Pd, and a hybrid is poorly suited to a metal with partly filled d bands.", "r²SCAN": {"program": "VASP, shifted towards our DFT code", "charge": 1, "energy_eV": 1.74}, "HSE06": {"program": "our DFT code", "charge": 1, "energy_eV": 1.49, "by_charge_with_fermi_level_at_valence_band_top_eV": {"+3": -3.52, "+2": -3.3, "+1": -1.3, "0": 2.92, "−1": 7.96}}, "rev-vdW-DF2": {"program": "VASP, shifted towards our DFT code", "charge": 1, "energy_eV": 1.88}, "agreement": {"on_the_sign": "they agree", "spread_eV": 0.39, "spread_as_percent_of_the_mean_size": 23}}, "explaining_quantities": {"about": "These are for the first supercell, and the charges that came out stable, except those whose energy is only an estimate. Each functional relaxes from the last one's structure, and stops once it's predicted to gain under 8 meV more (16 in r²SCAN, after its first step), so distances may be a few hundredths of an Å off its own minimum, or still the last one's. One k-point can split bonds that should be equal, by as much as 6% for a soft centre in a narrow gap, and so a splitting of that size doesn't show a real distortion. A guest's move off its site may be false too. Orbitals are Kohn–Sham ones at the supercell's one k-point, which misses the band edges, and count from that functional's own valence-band top with no correction for the cell's charge, so they aren't transition levels. The nearest atoms needn't all be bonded.", "host_band_edges_on_r²SCAN's_structure_with_the_mean_potentials_aligned": {"r²SCAN": {"valence_band_top_eV": 0.0, "conduction_band_bottom_eV": 4.24}, "HSE06": {"valence_band_top_eV": -0.88, "conduction_band_bottom_eV": 4.61}}, "host_static_permittivity_in_r²SCAN_principal_values": [5.9, 5.9, 6.0], "r²SCAN": {"moments_and_shares": "within VASP's atomic spheres", "by_charge": {"+3": {"nearest_atoms_Å": {"O": [1.95, 2.0, 2.08, 2.14, 2.36, 2.41]}, "largest_move_of_a_host_atom_Å": 1.38, "the_cell's_moment_μB": 1, "moment_on_the_guest_μB": 0.69, "highest_filled_orbital": {"eV": 0.48, "percent_on_the_guest": 33}, "lowest_empty_orbital": {"eV": 1.7, "percent_on_the_guest": 70}}, "+2": {"nearest_atoms_Å": {"O": [2.0, 2.0, 2.21, 2.21]}, "largest_move_of_a_host_atom_Å": 0.55, "the_cell's_moment_μB": 0, "highest_filled_orbital": {"eV": 0.83, "percent_on_the_guest": 79}, "lowest_empty_orbital": {"eV": 2.41, "percent_on_the_guest": 67}}, "+1": {"nearest_atoms_Å": {"O": [2.09, 2.1, 2.71, 2.72]}, "largest_move_of_a_host_atom_Å": 0.34, "the_cell's_moment_μB": 1, "moment_on_the_guest_μB": 0.82, "highest_filled_orbital": {"eV": 2.05, "percent_on_the_guest": 91}, "lowest_empty_orbital": {"eV": 3.52, "percent_on_the_guest": 77}}, "0": {"nearest_atoms_Å": {"O": [2.04, 2.15], "Ge": [2.43, 2.5]}, "largest_move_of_a_host_atom_Å": 0.72, "the_cell's_moment_μB": 0, "highest_filled_orbital": {"eV": 2.27, "percent_on_the_guest": 73}, "lowest_empty_orbital": {"eV": 4.45, "percent_on_the_guest": 11}}, "-1": {"nearest_atoms_Å": {"O": [2.13, 2.24, 2.82], "Ge": [2.35]}, "largest_move_of_a_host_atom_Å": 1.74, "the_cell's_moment_μB": 1, "moment_on_the_guest_μB": 0.6, "highest_filled_orbital": {"eV": 3.17, "percent_on_the_guest": 50}, "lowest_empty_orbital": {"eV": 4.17, "percent_on_the_guest": 50}}, "-2": {"nearest_atoms_Å": {"O": [2.24, 2.25], "Ge": [2.31, 2.32]}, "largest_move_of_a_host_atom_Å": 1.26, "the_cell's_moment_μB": 0, "highest_filled_orbital": {"eV": 2.78, "percent_on_the_guest": 49}, "lowest_empty_orbital": {"eV": 4.71, "percent_on_the_guest": 4}}}}, "HSE06": {"moments_and_shares": "Hirshfeld's and Voronoi's, in our DFT code", "by_charge": {"+3": {"nearest_atoms_Å": {"O": [1.91, 2.0, 2.07, 2.14, 2.34]}, "largest_move_of_a_host_atom_Å": 1.41, "the_cell's_moment_μB": 1, "moment_on_the_guest_μB": 0.71, "highest_filled_orbital": {"eV": 0.29, "percent_on_the_guest": 22}, "lowest_empty_orbital": {"eV": 3.0, "percent_on_the_guest": 65}}, "+2": {"nearest_atoms_Å": {"O": [1.98, 1.98, 2.19, 2.19]}, "largest_move_of_a_host_atom_Å": 0.54, "the_cell's_moment_μB": 0, "highest_filled_orbital": {"eV": 0.46, "percent_on_the_guest": 63}, "lowest_empty_orbital": {"eV": 3.95, "percent_on_the_guest": 61}}, "+1": {"nearest_atoms_Å": {"O": [2.1, 2.1, 2.69, 2.69]}, "largest_move_of_a_host_atom_Å": 0.33, "the_cell's_moment_μB": 1, "moment_on_the_guest_μB": 0.81, "highest_filled_orbital": {"eV": 1.85, "percent_on_the_guest": 63}, "lowest_empty_orbital": {"eV": 5.26, "percent_on_the_guest": 61}}, "0": {"nearest_atoms_Å": {"O": [2.03, 2.15], "Ge": [2.45, 2.5]}, "largest_move_of_a_host_atom_Å": 0.68, "the_cell's_moment_μB": 0, "highest_filled_orbital": {"eV": 2.81, "percent_on_the_guest": 64}, "lowest_empty_orbital": {"eV": 6.02, "percent_on_the_guest": 6}}, "-1": {"nearest_atoms_Å": {"O": [2.13, 2.27, 2.86], "Ge": [2.36]}, "largest_move_of_a_host_atom_Å": 1.81, "the_cell's_moment_μB": 1, "moment_on_the_guest_μB": 0.65, "highest_filled_orbital": {"eV": 3.5, "percent_on_the_guest": 38}, "lowest_empty_orbital": {"eV": 5.77, "percent_on_the_guest": 41}}}}, "DD-RSH-CAM": {"moments_and_shares": "Hirshfeld's and Voronoi's, in our DFT code", "by_charge": {"+4": {"nearest_atoms_Å": {"O": [1.93, 1.98, 2.02, 2.03, 2.28]}, "largest_move_of_a_host_atom_Å": 1.44, "the_cell's_moment_μB": 2, "moment_on_the_guest_μB": 0.77, "highest_filled_orbital": {"eV": 0.1, "percent_on_the_guest": 0}, "lowest_empty_orbital": {"eV": 5.06, "percent_on_the_guest": 66}}, "+3": {"nearest_atoms_Å": {"O": [1.88, 2.0, 2.09, 2.15, 2.31]}, "largest_move_of_a_host_atom_Å": 1.43, "the_cell's_moment_μB": 1, "moment_on_the_guest_μB": 0.94, "highest_filled_orbital": {"eV": 0.07, "percent_on_the_guest": 0}, "lowest_empty_orbital": {"eV": 5.94, "percent_on_the_guest": 44}}, "+2": {"nearest_atoms_Å": {"O": [1.96, 1.97, 2.2, 2.2]}, "largest_move_of_a_host_atom_Å": 0.52, "the_cell's_moment_μB": 0, "highest_filled_orbital": {"eV": 0.07, "percent_on_the_guest": 44}, "lowest_empty_orbital": {"eV": 6.7, "percent_on_the_guest": 64}}, "+1": {"nearest_atoms_Å": {"O": [2.1, 2.1, 2.65, 2.65]}, "largest_move_of_a_host_atom_Å": 0.32, "the_cell's_moment_μB": 1, "moment_on_the_guest_μB": 0.86, "highest_filled_orbital": {"eV": 1.79, "percent_on_the_guest": 85}, "lowest_empty_orbital": {"eV": 8.42, "percent_on_the_guest": 30}}, "0": {"nearest_atoms_Å": {"O": [2.05, 2.15], "Ge": [2.53, 2.55]}, "largest_move_of_a_host_atom_Å": 0.6, "the_cell's_moment_μB": 0, "highest_filled_orbital": {"eV": 3.9, "percent_on_the_guest": 71}, "lowest_empty_orbital": {"eV": 8.85, "percent_on_the_guest": 5}}, "-1": {"nearest_atoms_Å": {"O": [2.15, 2.29, 2.84], "Ge": [2.39]}, "largest_move_of_a_host_atom_Å": 1.86, "the_cell's_moment_μB": 1, "moment_on_the_guest_μB": 0.75, "highest_filled_orbital": {"eV": 4.06, "percent_on_the_guest": 31}, "lowest_empty_orbital": {"eV": 8.78, "percent_on_the_guest": 16}}, "-2": {"nearest_atoms_Å": {"O": [2.21, 2.3], "Ge": [2.3, 2.31]}, "largest_move_of_a_host_atom_Å": 1.36, "the_cell's_moment_μB": 0, "highest_filled_orbital": {"eV": 4.2, "percent_on_the_guest": 33}, "lowest_empty_orbital": {"eV": 9.04, "percent_on_the_guest": 3}}}}}, "structure": {"host": {"relaxed_in": "r²SCAN", "relaxed_by": "our DFT code", "cell": {"a": 4.988, "c": 5.674}, "sites": [["Ge", "3a", 0.4511, 0, "1/3"], ["O", "6c", 0.093, 0.6968, 0.4232]], "starting_structure": "a measured one from the Crystallography Open Database"}, "defect_in_r²SCAN": {"supercell_vectors_Å": [[-4.988, -8.639, 0.0], [-9.975, 0.0, 0.0], [0.0, 0.0, -11.349]], "the_16_nearest_atoms_from_the_guest_by_charge_Å": {"+3": [["O", -0.06, -0.85, 1.75], ["O", 0.16, 1.64, 1.13], ["O", -0.52, -1.82, -0.86], ["O", -0.5, 1.11, -1.75], ["O", -2.36, -0.09, -0.16], ["O", 2.41, 0.01, -0.04], ["Ge", 0.28, 0.61, 2.72], ["Ge", -2.24, -1.86, -0.32], ["Ge", -2.3, 1.18, -1.47], ["Ge", 1.14, 3.07, 0.62], ["Ge", 2.84, 1.2, -1.33], ["Ge", 0.37, 0.73, -3.33], ["O", 2.01, 0.55, -2.75], ["O", 2.2, 2.73, -0.75], ["Ge", 0.39, -3.33, -1.36], ["O", 1.96, 0.59, 3.12]], "+2": [["O", -1.62, 1.04, 0.54], ["O", 1.71, -0.88, -0.54], ["O", -1.12, 0.16, -1.9], ["O", 0.69, -0.89, 1.9], ["O", 0.77, 2.27, 1.46], ["O", 1.58, 1.8, -1.46], ["Ge", 1.8, -1.97, 0.94], ["Ge", -2.61, 0.57, -0.94], ["Ge", -0.88, 2.67, 1.02], ["Ge", 2.76, 0.57, -1.02], ["O", -1.68, -2.05, 1.43], ["O", -0.94, -2.48, -1.43], ["Ge", -0.86, -1.3, 2.8], ["Ge", -0.7, -1.39, -2.8], ["O", -1.43, 0.28, 3.3], ["O", 0.96, -1.1, -3.3]], "+1": [["O", -0.11, 2.04, -0.48], ["O", -0.11, -2.04, 0.48], ["O", 0.52, 1.37, 2.28], ["O", 0.53, -1.38, -2.29], ["O", -2.32, -0.47, 1.44], ["O", -2.32, 0.47, -1.45], ["O", 2.49, -0.37, 1.39], ["O", 2.49, 0.37, -1.4], ["Ge", 0.79, -2.58, -1.01], ["Ge", 0.79, 2.59, 1.0], ["Ge", -1.84, -2.11, 0.99], ["Ge", -1.83, 2.11, -0.99], ["Ge", 1.55, 0.03, 2.84], ["Ge", 1.55, -0.02, -2.85], ["O", 0.48, -1.29, 3.32], ["O", 0.47, 1.29, -3.32]], "0": [["O", 0.04, 1.97, -0.53], ["O", -0.25, -2.07, 0.51], ["Ge", -1.75, 1.48, -0.79], ["Ge", 0.78, 2.07, 1.17], ["O", 2.58, 0.0, -1.26], ["O", 0.55, -1.78, -2.23], ["O", -2.62, -0.02, -1.28], ["O", 2.41, -0.75, 1.59], ["O", 0.6, 1.14, 2.71], ["Ge", 0.68, -2.85, -0.83], ["O", -2.47, -0.78, 1.63], ["Ge", 1.55, -0.38, -2.66], ["Ge", -1.93, -2.36, 1.09], ["O", 0.47, 0.9, -3.17], ["O", 2.48, 2.27, 0.7], ["Ge", 1.51, -0.33, 3.07]], "-1": [["O", 1.34, 1.65, -0.11], ["O", -0.49, -2.15, 0.4], ["Ge", -1.88, 1.18, -0.79], ["O", 2.26, -0.86, 1.46], ["O", 0.66, 1.1, 2.57], ["O", 2.59, -0.29, -1.57], ["O", 0.35, -2.02, -2.34], ["Ge", 1.28, 2.4, 1.52], ["Ge", 0.43, -3.0, -0.87], ["O", -2.71, -0.8, 1.47], ["Ge", 1.38, -0.67, -2.81], ["O", -2.97, -0.21, -1.26], ["O", 0.31, 0.67, -3.21], ["Ge", 2.89, 1.36, -0.96], ["Ge", 1.49, -0.4, 3.0], ["Ge", -2.14, -2.41, 1.04]], "-2": [["O", 0.78, 2.05, 0.46], ["O", -2.09, -0.62, -0.57], ["Ge", 2.1, -0.64, 0.74], ["Ge", -0.68, -2.08, -0.79], ["O", -1.86, 0.01, 2.34], ["O", 0.7, 1.62, -2.42], ["O", 0.97, -2.47, -1.44], ["Ge", -2.92, -0.37, 0.95], ["O", 1.65, -2.27, 1.4], ["Ge", 1.51, 2.51, -1.11], ["O", -1.87, 2.23, -1.37], ["Ge", -1.19, 1.58, 2.81], ["Ge", -1.02, 1.69, -2.82], ["O", -1.12, -3.28, 0.5], ["O", -1.39, 2.81, 1.6], ["O", 3.42, -0.92, -0.45]]}}}, "notes": {"on all the methods": ["Charges from +4 to −2 were calculated, in a supercell of 72 atoms whose images lie 10.0 Å apart. There, at one mean-value k-point, away from Γ, VASP relaxed 214 defect structures with PBEsol, and then, with r²SCAN, the best at each charge that the defect held. A relaxation stops, often at its first step in the second functional, once it is predicted to gain under 4 meV more in the first or 8 meV in the second (16 after its first step), and that gain is counted. One that runs out of steps may have up to 50 meV left. The size correction (after Kumagai and Oba) uses a static permittivity of 5.9 to 6.0 by axis. Of the structures in PBEsol, 144 began from random places, at charges of +3, +2, +1, 0, −1 and −2, and ten of these came to no usable end. An earlier best structure at each such charge was also relaxed further in PBEsol, towards a tolerance of 0.2 meV. Where PBEsol left other forms near the best there, the lowest few were relaxed in r²SCAN too. Last, ten in PBEsol began from the best structure of a nearby charge. That stage, with its finds carried to nearby charges, lowered the first supercell's own state by 0.84 eV at +4, 0.56 eV at +3, 0.43 eV at −1 and 0.28 eV at −2. Since the first supercell's size can decide between close structures, six more of them, at charges of +2, 0 and −2, were relaxed in r²SCAN in a larger one too. So were two that came of relaxing a winner's structure at a nearby charge in the first supercell, at charges of 0 and −1. For the charge −2 such a structure lies 0.54 eV (10% of HSE06's gap) below the earlier choice there, and 0.07 eV above it in the first supercell. It takes that one's place in both cells. Unless it was supplied later, a structure that was replaced didn't go on to the hybrids, in which it could be the lower. After all that, one more structure was supplied, since other runs of ours suggested a lower state or a further stable charge. At +2 there was one that we had reached by relaxations, at this charge or others, from a structure that a separate search of ours by DFT had found for the same defect in another supercell. That one was relaxed in r²SCAN in the first supercell and, if it was sound there, in the larger one, which decides. That lowered r²SCAN's own state by 0.47 eV at +2. Each form that we had reached so was also tried in PBEsol at any nearby charge where it seemed promising, and only the best were supplied.", "But for what was supplied, only its likeliest places and some random ones were calculated, so a lower one may have been missed.", "A guest that takes a host atom's site, and leaves that atom between the others, can count as this defect too, but the search often misses such forms. The values aren't compared with those of the two as separate defects, which may cost less.", "Only the nearest neighbours are listed, so longer bonds may be left out.", "Every value leaves out spin–orbit coupling, which in r²SCAN hardly changes the host's gap.", "The host was relaxed with its symmetry kept. On a coarser k-mesh that both codes took, VASP's gap with the supercell's PAW files differs from our DFT code's in HSE06 by −0.032 eV (−0.6%), and in DD-RSH-CAM by −0.039 eV (−0.5%).", "DD-RSH-CAM's share of exact exchange comes from the electronic permittivity in r²SCAN, and wasn't made self-consistent. Fitted to the screening in the random-phase approximation on r²SCAN's bands, its inverse range is 1.37 Å⁻¹.", "The search can still miss a lower structure. In 91 settled defects of a random sample, twelve further random starting structures at each charge that they held lowered the least energy at some Fermi level by over 0.1 eV in 11, in r²SCAN's first supercell. The median of those falls was 0.4 eV (17% of the gap), and the largest 1.9 eV. Counting unstable charges too, 27 of 424 states fell by over 0.1 eV. This record's search had one more round than was tested there, and how often that still misses a structure wasn't measured.", "At a charge of −1 and −2, the search's last stage replaced its earlier state, for a gain of under 0.5 eV. That earlier state could still be the lower in a larger supercell or a hybrid.", "To scale any error here, 0.1 eV is 1.8% of this crystal's gap in HSE06. The tests and other runs of ours that the methods' notes cite mostly used earlier builds of the programs."], "on r²SCAN": ["Aligned by the mean electrostatic potential, HSE06's valence-band top lies 0.88 eV below r²SCAN's, and its conduction-band bottom 0.37 eV above r²SCAN's, whose gap is 4.24 eV with the supercell's settings. Unless it is said below, a deep level stays put while those edges move, so its depth changes by that edge's shift.", "With r²SCAN, VASP also relaxed the states that are stable or nearly so in a larger supercell, of 162 atoms whose images lie 14.3 Å apart, and corrected them likewise. That changed their energies by +0.10 eV at +3, −0.03 eV at +2, −0.03 eV at +1, 0.00 eV at 0, −0.10 eV at −1 and −0.16 eV at −2. The results include those changes, while the structures and the relaxation that follows a capture are the first cell's. Any other charge takes the change of the nearest one that was repeated, or of that one's earlier structure where the larger cell chose another. Counting from the valence-band top, and with the structures that the larger cell chose, the first cell alone gave (+3/+2) at 0.73 eV; (+2/+1) at 2.21 eV; (+1/0) at 3.78 eV; (0/−1) at 5.14 eV; (−1/−2) at 5.31 eV. A still larger cell might move (+3/+2) by up to as much again, either way. For the charge −1 the larger cell seems to have fallen into a lower form. Relaxed again in r²SCAN from DD-RSH-CAM's structure, the first cell reaches a like one, 0.16 eV below its earlier state. So at that charge r²SCAN's structure, orbitals and any capture are that form's, as are any single points on it, while its energy is still the larger cell's.", "At a charge of +2, it has 4 O at 2.00 to 2.21 Å. At a charge of +1, with one unpaired electron and 83% of the atoms' spin on one Pd, it has 2 O at 2.09 Å. At a charge of +3, with one unpaired electron and 70% of the atoms' spin on one Pd, it has 5 O at 1.95 to 2.36 Å, and one Ge atom has moved 1.4 Å away from it. At a charge of 0, it has 2 O at 2.04 to 2.15 Å and 1 Ge at 2.43 Å, and one O atom has moved 0.7 Å away from it. At a charge of −1, with one unpaired electron and 66% of the atoms' spin on one Pd, it has 2 O at 2.13 to 2.24 Å and 1 Ge at 2.35 Å, and 2 O atoms have moved 1.4 to 1.7 Å off their sites.", "At a charge of +2 the defect can capture an electron from the conduction-band bottom, which frees 3.27 eV. The atoms then move, by 4.7 amu^½ Å in mass-weighted distance, and give 1.27 eV to phonons, so the emission peaks at 2.00 eV. Of that relaxation, 0.29 eV is the correction for the cell's size, mostly for the ions' polarisation beyond it. The motion and its forces are only those within the cell. By the forces that set off that motion, the phonons' mean energy is 57 meV, and so the Huang–Rhys factor is 22. That makes the band 0.63 eV wide at half its height in the cold, and 0.71 eV at 300 K. The two states' parabolas cross 0.79 eV up, which is the classical barrier to capture without light. Any error in HSE06's gap passes into these energies. Stiff modes rule the phonons' mean energy, so the Huang–Rhys factor is a lower bound. This isn't the light of a transition within Pd's own d or f shells, which wasn't calculated. In our tests of an earlier version of this method in GaN, emission peaks were 0.15 to 0.9 eV too low, or 4 to 26% of its gap.", "Where Pd has a partly filled d or f shell, its levels are less sure, since r²SCAN misplaces such a shell. That near the conduction-band bottom, and at so high a charge, (−1/−2) may not lie in the gap at all, given the error of the correction for the cell's size.", "With the Fermi level less than 1.61 eV above the valence-band top its energy is below zero, so it would form until it had pushed the Fermi level back.", "At a charge of +4, where it isn't stable, the last carriers may be the band's own, which only so small a cell holds near the defect. The size correction reaches 5.4 eV in the first supercell, so the energy at a charge of +4, +3 and +2 is less sure. The level (+3/+2) lies inside r²SCAN's own valence band, and would leave the gap if it moved with that edge to HSE06's. The level (−1/−2) lies inside r²SCAN's own conduction band, and would leave the gap if it moved with that edge to HSE06's. By this method, the last hole at a charge of +3 is bound hardly more deeply, if at all, than one that traps itself in the perfect crystal, which gains 0.81 eV with its self-interaction avoided. So it may belong or pass to the host, and that charge may not be stable. The charge −1 is stable by only 0.10 eV, which is within this method's error, so it may not be stable at all. Its structure at a charge of −2 isn't described here, and may differ by bonds that are broken or made. HSE06 often makes so wide a gap too narrow, by a few tenths of an eV or, in the widest, by over 2 eV, so levels may lie further from one edge or both than is given, and one just inside the true gap may be missed. The edges' error also passes into the formation energies of charged states, and of those with a shallow or localised carrier.", "The chemical potentials rest on energies at 0 K in r²SCAN, by our DFT code, of the elements, the host and any competing phases, each relaxed within its symmetry and searched for lower magnetic states in small cells. Those phases were picked from lists of known and predicted crystals by earlier calculations and learned potentials' estimates, so one may have been missed. Unmeasured cells that seem to be only the host with a little of the guest weren't counted."], "on HSE06": ["Our DFT code then relaxed the perfect cell and eleven of the defect's structures in HSE06, on the same lattice. The perfect cell's atoms moved by up to 0.06 Å, which gained 0.86 eV, and the defect's structures were given the same moves beforehand. The valence-band top and the gap of 5.58 eV are HSE06's by our DFT code for the crystal's own cell, whose atoms were relaxed likewise, but on a k-mesh and with its symmetry kept. That widened the gap by 0.10 eV.", "At each structure's end our DFT code searched for a lower electronic state, with the net spin free. The atoms were held in that search, so it can miss a state that is lower only once they have moved. For the states that count it found none more than 0.03 eV lower.", "At a charge of +4 the defect was also relaxed from the structure and spin that it has in DD-RSH-CAM, which gave no clearly lower state that it holds tightly. Last, this hybrid relaxed the defect straight from each supplied structure. At +2 that gave the state that counts, whose gain on relaxing is from there.", "With r²SCAN, VASP also relaxed the states that are stable or nearly so in a larger supercell, of 162 atoms whose images lie 14.3 Å apart, and corrected them likewise. That changed their energies by +0.10 eV at +3, −0.03 eV at +2, −0.03 eV at +1, 0.00 eV at 0, −0.10 eV at −1 and −0.16 eV at −2. HSE06 wasn't run in that cell, and its energies at those charges are given the same changes. A still larger cell might move a level by up to as much again, either way. Any other charge takes the change of the nearest one that was repeated, or of that one's earlier structure where the larger cell chose another.", "As the Fermi level rises through the gap, the defect's charge goes from +3 to +2, then +1, then 0, then −1. (+3/+2) lies 0.23 eV above the valence-band top and 5.36 eV below the conduction-band bottom. (+2/+1) lies 2.00 eV above the valence-band top and 3.59 eV below the conduction-band bottom. (+1/0) lies 4.22 eV above the valence-band top and 1.36 eV below the conduction-band bottom. (0/−1) lies 5.04 eV above the valence-band top and 0.55 eV below the conduction-band bottom.", "Counting from the valence-band top, the study from r²SCAN's energies, in HSE06's gap of 5.49 eV on r²SCAN's structure, has (+3/+2) at 0.60 eV; (+2/+1) at 2.21 eV; (+1/0) at 3.81 eV; (0/−1) at 5.04 eV; (−1/−2) at 5.24 eV.", "At a charge of +2, it has 4 O at 1.98 to 2.19 Å. At a charge of +3, with one unpaired electron and 71% of the atoms' spin on one Pd, it has 4 O at 1.91 to 2.14 Å, and one Ge atom has moved 1.4 Å away from it. At a charge of +1, with one unpaired electron and 82% of the atoms' spin on one Pd, it has 2 O at 2.10 Å. At a charge of 0, it has 2 O at 2.03 to 2.15 Å and 1 Ge at 2.45 Å. At a charge of −1, with one unpaired electron and 65% of the atoms' spin on one Pd, it has 2 O at 2.13 to 2.27 Å and 1 Ge at 2.36 Å, and 2 O atoms have moved 1.5 to 1.8 Å off their sites.", "At a charge of −2 it can rearrange, but the best such structure that was found misses being stable by 0.16 eV where it comes nearest: it has 2 O at 2.23 to 2.26 Å and 2 Ge at 2.31 Å, and one O atom has moved 1.3 Å off its site.", "The defect's own relaxation in HSE06 gained 0.21 eV at +4, 0.16 eV at +3, 0.04 eV at +2, 0.02 eV at +1, 0.04 eV at 0, 0.38 eV at −1 and 0.09 eV at −2.", "At a charge of +2 the defect can capture an electron from the conduction-band bottom, which frees 3.59 eV. The atoms then move, by 4.8 amu^½ Å in mass-weighted distance, and give 1.50 eV to phonons, so the emission peaks at 2.08 eV. Of that relaxation, 0.30 eV is the correction for the cell's size, mostly for the ions' polarisation beyond it. The motion and its forces are only those within the cell. By the forces that set off that motion, the phonons' mean energy is 63 meV, and so the Huang–Rhys factor is 24. That makes the band 0.72 eV wide at half its height in the cold, and 0.79 eV at 300 K. The two states' parabolas cross 0.72 eV up, which is the classical barrier to capture without light. Any error in HSE06's gap passes into these energies. Stiff modes rule the phonons' mean energy, so the Huang–Rhys factor is a lower bound. This isn't the light of a transition within Pd's own d or f shells, which wasn't calculated. This hybrid's light, as it's calculated here, wasn't checked against measurement.", "Where Pd has a partly filled d or f shell, its levels are less sure, since its starting structures and spins come mostly from semilocal functionals, and a hybrid too can misplace such a shell. That near the valence-band top, and at so high a charge, (+3/+2) may not lie in the gap at all, given the error of the correction for the cell's size.", "In the study in r²SCAN, the last hole at a charge of +3 is bound hardly more deeply, if at all, than one that traps itself in the perfect crystal, which gains 0.81 eV with its self-interaction avoided. So it may belong or pass to the host, and that charge may not be stable. HSE06 often makes so wide a gap too narrow, by a few tenths of an eV or, in the widest, by over 2 eV, so levels may lie further from one edge or both than is given, and one just inside the true gap may be missed."], "on DD-RSH-CAM": ["Our DFT code then relaxed the perfect cell and ten of the defect's structures in DD-RSH-CAM, on the same lattice. The perfect cell's atoms moved by up to 0.12 Å, which gained 3.44 eV, and the defect's structures were given the same moves beforehand. The valence-band top and the gap of 8.38 eV are DD-RSH-CAM's by our DFT code for the crystal's own cell, whose atoms were relaxed likewise, but on a k-mesh and with its symmetry kept. That widened the gap by 0.43 eV. DD-RSH-CAM's share of exact exchange falls from 100% at short range to 34% at long range, which is the inverse of the crystal's electronic permittivity, and is half way between at 0.3 Å.", "At each structure's end our DFT code searched for a lower electronic state, with the net spin free. The atoms were held in that search, so it can miss a state that is lower only once they have moved. For the states that count it found none more than 0.03 eV lower.", "Last, this hybrid relaxed the defect straight from each supplied structure. At +2 that gave the state that counts, whose gain on relaxing is from there.", "With r²SCAN, VASP also relaxed the states that are stable or nearly so in a larger supercell, of 162 atoms whose images lie 14.3 Å apart, and corrected them likewise. That changed their energies by +0.10 eV at +3, −0.03 eV at +2, −0.03 eV at +1, 0.00 eV at 0, −0.10 eV at −1 and −0.16 eV at −2. DD-RSH-CAM wasn't run in that cell, and its energies at those charges are given the same changes. A still larger cell might move a level by up to as much again, either way. Any other charge takes the change of the nearest one that was repeated, or of that one's earlier structure where the larger cell chose another. An exception is a charge of −1, where DD-RSH-CAM's energy is changed by +0.06 eV instead. There the larger cell seems to have fallen into a lower form that DD-RSH-CAM's cell already has, and whose gain would otherwise count twice. Relaxed in r²SCAN from DD-RSH-CAM's structure, and corrected likewise, the first cell too ends below its earlier energy, by at least the part that is left out.", "As the Fermi level rises through the gap, the defect's charge goes from +4 to +3, then +2, then +1, then 0, then −1, then −2. (+4/+3) lies 0.53 eV above the valence-band top and 7.85 eV below the conduction-band bottom. (+3/+2) lies 1.41 eV above the valence-band top and 6.96 eV below the conduction-band bottom. (+2/+1) lies 3.20 eV above the valence-band top and 5.18 eV below the conduction-band bottom. (+1/0) lies 6.59 eV above the valence-band top and 1.79 eV below the conduction-band bottom. (0/−1) lies 6.75 eV above the valence-band top and 1.63 eV below the conduction-band bottom. (−1/−2) lies 8.06 eV above the valence-band top and 0.32 eV below the conduction-band bottom.", "Counting from the valence-band top, the study from r²SCAN's energies, in HSE06's gap of 5.5 eV, has (+3/+2) at 0.60 eV; (+2/+1) at 2.21 eV; (+1/0) at 3.81 eV; (0/−1) at 5.04 eV; (−1/−2) at 5.24 eV. That puts (+3/+2) 4.88 eV, (+2/+1) 3.27 eV, (+1/0) 1.67 eV, (0/−1) 0.45 eV and (−1/−2) 0.24 eV below HSE06's conduction-band bottom.", "At a charge of +2, it has 4 O at 1.96 to 2.20 Å. At a charge of +3, with one unpaired electron and 70% of the atoms' spin on one Pd, it has 4 O at 1.88 to 2.15 Å, and one Ge atom has moved 1.4 Å away from it. At a charge of +1, with one unpaired electron and 87% of the atoms' spin on one Pd, it has 2 O at 2.10 Å. At a charge of +4, with two unpaired electrons and 84% of the atoms' spin on one O and one Pd, it has 5 O at 1.93 to 2.28 Å, and one Ge atom has moved 1.4 Å away from it. At a charge of 0, it has 2 O at 2.05 to 2.15 Å.", "The defect's own relaxation in DD-RSH-CAM gained 0.98 eV at +4, 0.56 eV at +3, 0.17 eV at +2, 0.08 eV at +1, 0.18 eV at 0, 1.00 eV at −1 and 0.40 eV at −2.", "At a charge of +2 the defect can capture an electron from the conduction-band bottom, which frees 5.18 eV. The atoms then move, by 4.9 amu^½ Å in mass-weighted distance, and give 1.65 eV to phonons, so the emission peaks at 3.53 eV. Of that relaxation, 0.32 eV is the correction for the cell's size, mostly for the ions' polarisation beyond it. The motion and its forces are only those within the cell. By the forces that set off that motion, the phonons' mean energy is 68 meV, and so the Huang–Rhys factor is 24. That makes the band 0.79 eV wide at half its height in the cold, and 0.85 eV at 300 K. The two states' parabolas cross 1.9 eV up, which is the classical barrier to capture without light. Any error in DD-RSH-CAM's gap passes into these energies. Stiff modes rule the phonons' mean energy, so the Huang–Rhys factor is a lower bound. This isn't the light of a transition within Pd's own d or f shells, which wasn't calculated. This hybrid's light, as it's calculated here, wasn't checked against measurement.", "Where Pd has a partly filled d or f shell, its levels are less sure, since its starting structures and spins come mostly from semilocal functionals, and a hybrid too can misplace such a shell.", "The charge 0 is stable by only 0.08 eV, which is within this method's error, so it may not be stable at all. In the study in r²SCAN, the last hole at a charge of +4 and +3 is bound hardly more deeply, if at all, than one that traps itself in the perfect crystal, which gains 0.81 eV with its self-interaction avoided. So it may belong or pass to the host, and those charges may not be stable. In our tests on oxides of Zn, Cd or main-group metals, DD-RSH-CAM's gap was usually wider than the measured one, in nine of them by 0.7 eV on average. So this gap may be too wide, and levels may lie nearer one edge or both than is given.", "The search can miss holes that are trapped on separate anions, and the hybrid was given a further start for them only where its notes say so, on one choice of atoms. So a state with several holes may lie lower than any here, by some tenths of an eV or more, which would move or add levels on the valence band's side.", "No charge more positive than +4 was calculated, though it may reach one, so a level may be missing, and the formation energy too high."]}, "run_times": ["HSE06 single point, with a search for lower states, in our DFT code (72 atoms): 205 s on 8 vCPUs (AMD EPYC).", "HSE06 relaxation, with a search for lower states, in our DFT code, 12 runs (72 to 73 atoms): 194 to 2,287 s each on 8 vCPUs (AMD EPYC, Intel Xeon).", "HSE06 band edges of the host in our DFT code (9 atoms): 13 s on 16 vCPUs (AMD EPYC).", "HSE06 relaxation of the host's own cell in our DFT code (9 atoms): 27 s on 8 vCPUs (AMD EPYC).", "HSE06 band edges of the host in our DFT code (9 atoms): 71 s on 8 vCPUs (Intel Xeon).", "DD-RSH-CAM single point, with a search for lower states, in our DFT code (72 atoms): 363 s on 8 vCPUs (AMD EPYC).", "DD-RSH-CAM relaxation, with a search for lower states, in our DFT code, 11 runs (72 to 73 atoms): 320 to 3,036 s each on 8 vCPUs (AMD EPYC, Intel Xeon).", "DD-RSH-CAM band edges of the host in our DFT code (9 atoms): 24 s on 16 vCPUs (AMD EPYC).", "DD-RSH-CAM relaxation of the host's own cell in our DFT code (9 atoms): 123 s on 8 vCPUs (Intel Xeon).", "DD-RSH-CAM band edges of the host in our DFT code (9 atoms): 52 s on 8 vCPUs (Intel Xeon).", "HSE06 relaxation, with a search for lower states, in our DFT code, 2 runs (73 atoms): 19 to 20 s each on one H100.", "HSE06 single point, with a search for lower states, in our DFT code (73 atoms): 15 s on one H100.", "DD-RSH-CAM relaxation, with a search for lower states, in our DFT code, 2 runs (73 atoms): 31 to 45 s each on one H100.", "DD-RSH-CAM single point, with a search for lower states, in our DFT code (73 atoms): 26 s on one H100.", "HSE06 single point of a reference in our DFT code (1 atoms): 21 s on 8 vCPUs (AMD EPYC).", "r²SCAN single point, with a search for lower states, in our DFT code, 7 runs (72 to 73 atoms): 39 to 278 s each on 8 vCPUs (AMD EPYC, AMD EPYC 9755, Intel Xeon).", "r²SCAN single point of a reference in our DFT code (1 atoms): 3 s on 8 vCPUs (AMD EPYC).", "G₀W₀ of the host in our DFT code (9 atoms): 6 s on 16 vCPUs (AMD EPYC).", "G₀W₀ of a doped supercell in our DFT code, 3 runs (73 atoms): 63 to 369 s each on 16 vCPUs (AMD EPYC, AMD EPYC 9755, Intel Xeon)."]}